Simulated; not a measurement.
{"series": "CCHCH2CCCH2CH2CO*, on the clean faces of conductors", "what_changes": "the face", "about": "These values are gathered from the members' own records, and the series may have further members that aren't given here. A pair of members is compared in the methods that have both. The methods disagree on it if two put it in opposite orders, each by more than any stated margin, and it's otherwise too close to tell if one is within that margin. Signs are counted likewise. A percentage is null where the mean size is within the margin. Agreement between methods doesn't show that they're right.", "quantities": [{"quantity": "the energy of 8 CH4(g) + H2O(g) → CCHCH2CCCH2CH2CO* + 13.5 H2(g), in eV", "methods_and_checks": ["Plane-wave PAW DFT. rev-vdW-DF2 made the structures and vibrations, from starts that learned potentials proposed, and r²SCAN+rVV10, optB88-vdW and RPBE are single points on those structures. optB88-vdW is close kin to rev-vdW-DF2, so their agreement shows little, and RPBE has no dispersion, so it binds large fragments too weakly. A star marks what is adsorbed. Each fragment is alone in its cell on a clean face, where a film that grows is crowded and rough. Energies are electronic, with no zero-point energy unless they say so. Against 9 binding energies of H, O and small molecules on Ru, Rh and Ir, derived from measurements, the mean absolute error was 0.33 eV (29% of the mean size) in rev-vdW-DF2, 0.49 (43%) in r²SCAN+rVV10, 0.33 (29%) in optB88-vdW and 0.29 (25%) in RPBE. In rev-vdW-DF2, all of them were too strong. RPBE's error is mostly that of NH₃ and two alkanes, which it binds too weakly or not at all. In rev-vdW-DF2, 7 differences between them of over 0.2 eV (0.61 on average) were 25% off, and 100% had the right sign. So rev-vdW-DF2 missed our pass mark (0.2 eV and 25%, with differences under 50% off and 85% right in sign). Trends between faces are barely tested. No measured case had a halogen, a precursor or a large ligand, or was on Mo or a compound."], "members": [{"member": "Ir(211)", "rev-vdW-DF2": 6.42, "r²SCAN+rVV10": 7.06, "optB88-vdW": 6.59, "RPBE": 9.42}, {"member": "Ru(0001)", "rev-vdW-DF2": 6.47, "r²SCAN+rVV10": 7.32, "optB88-vdW": 6.58, "RPBE": 9.66}], "agreement": {"margin": 0.05, "all methods but RPBE": {"on_each_member's_sign": {"agree": 2, "disagree": 0}, "on_each_pair's_order": {"agree": 0, "disagree": 0, "too_close_to_tell": 1}}, "all methods": {"on_each_member's_sign": {"agree": 2, "disagree": 0}, "on_each_pair's_order": {"agree": 0, "disagree": 0, "too_close_to_tell": 1}}, "r²SCAN+rVV10 against rev-vdW-DF2": {"on_each_member's_sign": {"agree": 2, "disagree": 0}, "on_each_pair's_order": {"agree": 0, "disagree": 0, "too_close_to_tell": 1}, "mean_difference": 0.745, "mean_absolute_difference_as_percent_of_the_mean_size": 11.6, "mean_absolute_difference_in_changes_between_members_as_percent_of_their_mean_size": null}, "optB88-vdW against rev-vdW-DF2": {"on_each_member's_sign": {"agree": 2, "disagree": 0}, "on_each_pair's_order": {"agree": 0, "disagree": 0, "too_close_to_tell": 1}, "mean_difference": 0.14, "mean_absolute_difference_as_percent_of_the_mean_size": 2.2, "mean_absolute_difference_in_changes_between_members_as_percent_of_their_mean_size": null}, "RPBE against rev-vdW-DF2": {"on_each_member's_sign": {"agree": 2, "disagree": 0}, "on_each_pair's_order": {"agree": 0, "disagree": 0, "too_close_to_tell": 1}, "mean_difference": 3.1, "mean_absolute_difference_as_percent_of_the_mean_size": 48.0, "mean_absolute_difference_in_changes_between_members_as_percent_of_their_mean_size": null}}}]}